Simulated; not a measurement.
{"formula": "Mn2RhIr", "space_group": "I4/mmm", "property": "Bader charges", "method": {"name": "r²SCAN, with Bader's analysis of the density", "program": "our DFT code", "known_error": "In our tests on over 100 crystals, our DFT code's and VASP's mean charges of an element differed by 0.01 e in the median, and by about 0.3 e at most, in perchlorates, where our DFT code's match a calculation with all the electrons."}, "notes": ["A Bader charge is not an oxidation state: in a salt it's usually smaller, and in an alloy it also counts how the atoms share the space.", "Our own script averages the atoms' charges, and gives any maximum of the density on a bond between two like atoms of a non-metal or metalloid to those atoms.", "Electrons between the atoms, as in an electride, count as an atom's unless the density has a maximum there.", "The values leave out spin–orbit coupling.", "The remaining notes are on the crystal's structure and ground state.", "r²SCAN can give a metal moments that are too large, or that the real one lacks, and can choose the wrong order.", "r²SCAN's large moments on Mn made several metals' volumes over 5% too large in our tests."], "caution": "The crystal's structure or ground state is in some doubt; see the notes after the results.", "structure": {"cell": {"a": 3.889, "c": 7.168}, "sites": [["Mn", "4d", 0, 0.5, 0.25], ["Rh", "2a", 0, 0, 0], ["Ir", "2b", 0, 0, 0.5]], "relaxed_in": "r²SCAN", "starting_structure": "a calculated one from the Materials Project"}, "values": {"mean_charges_e": {"Mn": 0.8, "Rh": -0.58, "Ir": -1.02}, "mean_basin_volumes_Å3": {"Mn": 10.0, "Rh": 15.8, "Ir": 18.4}}, "ground_state": {"method": "r²SCAN", "program": "our DFT code", "energy_above_hull_meV_per_atom": 4, "magnetic_order": "antiferromagnetic"}, "notes_on_the_results": {"notes": ["The remaining notes are on the crystal's structure and ground state.", "The crystal's relaxation began in space group Fm-3m with 4 atoms in the primitive cell, and didn't keep that symmetry.", "Against the structure on which the magnetic orders were first compared, the lowest one's relaxation strains the crystal by up to 17.0%."]}, "run_times": {"this_property": ["Our DFT code, r²SCAN single point with Bader charges (8 atoms, 810 k-points, spin-polarised): 55 s on 4 vCPUs (AMD EPYC)."]}}